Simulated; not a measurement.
{"formula": "C10H10O4", "space_group": "P-1", "property": "electric field gradients and quadrupole couplings", "method": {"name": "r²SCAN+rVV10", "program": "dft", "known_error": "In our tests on 74 crystals, 83 quadrupole couplings of various elements lay typically 10% from the measured ones, and within 25% four times in five, though small ones can be far off."}, "notes": ["The gradients are for atoms at rest. Vzz is the tensor's principal value of largest size. A coupling is the size of eQVzz/h, for the isotope's tabulated quadrupole moment Q (Stone, IAEA, INDC(NDS)-0833, 2021). A site's number counts its element's sites in the structure's order.", "Our tests had no ²H. Where water or a CH₃, NH₃ or NH₄ group turns, a measured coupling is an average, and can be far smaller.", "The remaining notes are on the crystal's structure and ground state.", "In a crystal of molecules, the gap in r²SCAN+rVV10 was typically 35 to 45% narrower than by G₀W₀ in our tests."], "caution": "Some of these results are doubtful; see the notes after them.", "values": {"sites": {"C1": {"Vzz_1e21_V_per_m2": 3.64, "asymmetry": 0.86}, "C2": {"Vzz_1e21_V_per_m2": 2.92, "asymmetry": 0.19}, "C3": {"Vzz_1e21_V_per_m2": 1.57, "asymmetry": 0.93}, "C4": {"Vzz_1e21_V_per_m2": 3.01, "asymmetry": 0.36}, "C5": {"Vzz_1e21_V_per_m2": 3.82, "asymmetry": 0.05}, "C6": {"Vzz_1e21_V_per_m2": 3.38, "asymmetry": 0.18}, "C7": {"Vzz_1e21_V_per_m2": 1.0, "asymmetry": 0.51}, "C8": {"Vzz_1e21_V_per_m2": 2.95, "asymmetry": 0.12}, "C9": {"Vzz_1e21_V_per_m2": 4.62, "asymmetry": 0.22}, "C10": {"Vzz_1e21_V_per_m2": -3.75, "asymmetry": 0.95}, "H1": {"Vzz_1e21_V_per_m2": 2.73, "asymmetry": 0.03, "isotope": "2H", "quadrupole_coupling_size_MHz": 0.188, "highest_NQR_line_MHz": 0.143}, "H2": {"Vzz_1e21_V_per_m2": 2.75, "asymmetry": 0.05, "isotope": "2H", "quadrupole_coupling_size_MHz": 0.19, "highest_NQR_line_MHz": 0.145}, "H3": {"Vzz_1e21_V_per_m2": 2.93, "asymmetry": 0.06, "isotope": "2H", "quadrupole_coupling_size_MHz": 0.203, "highest_NQR_line_MHz": 0.155}, "H4": {"Vzz_1e21_V_per_m2": 2.29, "asymmetry": 0.18, "isotope": "2H", "quadrupole_coupling_size_MHz": 0.159, "highest_NQR_line_MHz": 0.126}, "H5": {"Vzz_1e21_V_per_m2": 2.78, "asymmetry": 0.04, "isotope": "2H", "quadrupole_coupling_size_MHz": 0.192, "highest_NQR_line_MHz": 0.146}, "H6": {"Vzz_1e21_V_per_m2": 2.71, "asymmetry": 0.07, "isotope": "2H", "quadrupole_coupling_size_MHz": 0.188, "highest_NQR_line_MHz": 0.144}, "H7": {"Vzz_1e21_V_per_m2": 2.78, "asymmetry": 0.03, "isotope": "2H", "quadrupole_coupling_size_MHz": 0.192, "highest_NQR_line_MHz": 0.145}, "H8": {"Vzz_1e21_V_per_m2": 2.97, "asymmetry": 0.04, "isotope": "2H", "quadrupole_coupling_size_MHz": 0.206, "highest_NQR_line_MHz": 0.156}, "H9": {"Vzz_1e21_V_per_m2": 2.64, "asymmetry": 0.07, "isotope": "2H", "quadrupole_coupling_size_MHz": 0.183, "highest_NQR_line_MHz": 0.14}, "H10": {"Vzz_1e21_V_per_m2": 2.88, "asymmetry": 0.05, "isotope": "2H", "quadrupole_coupling_size_MHz": 0.199, "highest_NQR_line_MHz": 0.152}, "O1": {"Vzz_1e21_V_per_m2": -13.1, "asymmetry": 0.39, "Vzz_axis": "at 86° to its shortest bond (to C)", "isotope": "17O", "quadrupole_coupling_size_MHz": 8.1, "highest_NQR_line_MHz": 2.36}, "O2": {"Vzz_1e21_V_per_m2": 12.9, "asymmetry": 0.26, "Vzz_axis": "at 45° to the line to its nearest atom, an H", "isotope": "17O", "quadrupole_coupling_size_MHz": 7.96, "highest_NQR_line_MHz": 2.36}, "O3": {"Vzz_1e21_V_per_m2": -15.0, "asymmetry": 0.0, "Vzz_axis": "at 89° to its shortest bond (to C)", "isotope": "17O", "quadrupole_coupling_size_MHz": 9.29, "highest_NQR_line_MHz": 2.79}, "O4": {"Vzz_1e21_V_per_m2": 15.7, "asymmetry": 0.36, "Vzz_axis": "at 34° to its shortest bond (to C)", "isotope": "17O", "quadrupole_coupling_size_MHz": 9.73, "highest_NQR_line_MHz": 2.85}}}, "structure": {"cell": {"a": 5.907, "b": 7.868, "c": 9.902, "alpha": 76.4, "beta": 81.61, "gamma": 75.22}, "sites": [["C", "2i", 0.0444, 0.3132, 0.3998], ["C", "2i", 0.0618, 0.0349, 0.7738], ["C", "2i", 0.0754, 0.1513, 0.3418], ["C", "2i", 0.0941, 0.8703, 0.7355], ["C", "2i", 0.1334, 0.8261, 0.2591], ["C", "2i", 0.274, 0.012, 0.3713], ["C", "2i", 0.2839, 0.2547, 0.985], ["C", "2i", 0.3047, 0.8504, 0.3305], ["C", "2i", 0.3017, 0.7214, 0.7801], ["C", "2i", 0.3817, 0.3303, 0.0827], ["H", "2i", 0.1052, 0.3297, 0.966], ["H", "2i", 0.1528, 0.7, 0.2274], ["H", "2i", 0.192, 0.0535, 0.8315], ["H", "2i", 0.1803, 0.4178, 0.5164], ["H", "2i", 0.2883, 0.1129, 0.0279], ["H", "2i", 0.2465, 0.5983, 0.8327], ["H", "2i", 0.396, 0.2633, 0.8867], ["H", "2i", 0.4044, 0.0328, 0.4276], ["H", "2i", 0.4275, 0.6901, 0.6921], ["H", "2i", 0.4587, 0.7438, 0.3563], ["O", "2i", 0.1355, 0.5649, 0.6086], ["O", "2i", 0.222, 0.3145, 0.4659], ["O", "2i", 0.2928, 0.4706, 0.1203], ["O", "2i", 0.4151, 0.7775, 0.8758]], "relaxed_in": "r²SCAN+rVV10", "starting_structure": "a measured one from the Crystallography Open Database"}, "ground_state": {"method": "r²SCAN+rVV10", "program": "dft", "energy_above_hull_meV_per_atom": 177, "magnetic_order": "none"}, "notes_on_the_results": {"notes": ["By Löwdin's projections, O1's p orbital along the axis of Vzz holds 1.80 electrons, and the two across it 1.49 each on average; O3's p orbital along the axis of Vzz holds 1.82 electrons, and the two across it 1.48 each on average; O4's p orbital along the axis of Vzz holds 1.27 electrons, and the two across it 1.71 each on average. These counts move charge from anions to cations, so they compare only between sites with like neighbours, and to about 0.03 electron. In our tests such counts followed large changes of a gradient, but not always those of about 10%.", "Where the asymmetry is near 1, Vzz's sign and axis say little.", "The remaining notes are on the crystal's structure and ground state.", "Its volume ends 6% smaller than in the measured structure from which it began. The calculation leaves out thermal and zero-point expansion."]}, "run_times": {"this_property": ["r²SCAN+rVV10 single point with electric field gradients (48 atoms, 100 k-points): 10 s on 16 vCPUs (AMD EPYC).", "r²SCAN+rVV10 single point (48 atoms, 100 k-points): 42 s on 16 vCPUs (Intel Xeon).", "Together these used 14 vCPU-minutes."]}}